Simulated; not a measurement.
{"step": "WO2Br* → WOBr* + O*", "face": "W(110)", "about": "Part of a network of reactions for the thermal atomic layer deposition of W on itself. The slab was cut from the crystal at rev-vdW-DF2's lattice (a = 3.172 Å), and is 6.7 Å thick, with its lowest 50% of atoms held. In rev-vdW-DF2's tests of this slab with Cl, CO and an adatom, a finer k-mesh than the energies' moved an energy of adsorption by up to 0.04 eV (2.1%), a wider cell (where the site was the same) by 0.010 eV (0.5%), and more held layers by 0.02 eV (0.8%), where the percentages are of those energies' mean size.", "method": "Plane-wave PAW DFT in our DFT code. rev-vdW-DF2 made the structures and vibrations, from starts that learned potentials proposed, and r²SCAN+rVV10, optB88-vdW and RPBE are single points on those structures. optB88-vdW is close kin to rev-vdW-DF2, so their agreement shows little, and RPBE has no dispersion, so it binds large fragments too weakly. A star marks what is adsorbed. Each fragment is alone in its cell on a clean face, where a film that grows is crowded and rough. Energies are electronic, with no zero-point energy unless they say so. The slab is W64, with its lowest 32 atoms held, in a cell of 1.14 nm² by 25 Å, with a dipole correction. Its k-mesh is 3×3 for structures and 3×3 for energies, which are extrapolated from a Gaussian smearing of 0.2 eV. Each energy had a search for lower electronic states. rev-vdW-DF2's also tested for a magnet, and the other methods have spin only where it found one. Wavenumbers are with the slab held still, so by the reduced mass the stretch of a bond to one of its atoms is too low, by up to about half where that atom is much the lighter. Reactants and products are each at their lowest found, and apart, from runs that aren't among those timed here. Atoms count as bonded within 1.22 times the sum of their covalent radii plus 0.1 Å, and hollows of different stacking aren't told apart.", "search": "The learned potential PET-MAD began 18 scans and 40 guesses with the bonds half made, and refined the lowest, which it also tried at 24 other places. Another learned potential climbed from 32 copies of the lowest tops. DFT tried 4 of the lowest paths, and a lower one may exist. Moves between sites and conformers are taken to be faster than the step. One calculator jumped between all these structures, which is the likely cause of any warning on its trajectory's energy.", "known_errors": ["Against 15 barriers of small molecules on Ru, Rh, Ir and NiAl, derived from measurements (three are those of functionals that match molecular beams, one of them RPBE), the mean absolute error was 0.41 eV (46% of the mean size) in rev-vdW-DF2, 0.50 (55%) in r²SCAN+rVV10, 0.35 (39%) in optB88-vdW and 0.16 (18%) in RPBE. On average rev-vdW-DF2 put the 7 from the gas 0.56 eV (77%) too low, the 5 splittings on the surface 0.29 eV (31%) too low and the 3 recombinations 0.28 eV (22%) too high. In rev-vdW-DF2, 29 differences between them of over 0.2 eV (0.87 on average) were 58% off, and 86% had the right sign. So rev-vdW-DF2 missed our pass mark (0.2 eV and 25%, with differences under 50% off and 85% right in sign). RPBE met it. Trends between faces are barely tested. No measured case had a halogen, a precursor or a large ligand, or was on Mo or a silicide.", "In all 26 whole reactions that were checked against tabulated enthalpies (of metal halides, carbonyls and RuO₄), all four methods put the way from the gaseous precursor to the film too far uphill, by a mean 1.6 to 1.9 eV a molecule (47% to 57% of the mean size). Their spread doesn't show this error, and how it's shared among the steps is unknown.", "A random 162 steps were searched again on PET-MAD alone, about three times as hard and from another seed. In rev-vdW-DF2 its top was over 0.1 eV lower (about 14% of a typical barrier) in 24, and that much higher in 11. Only 10 of the lower ones were converged saddles that lead to the products, and those were at most 0.5 eV lower.", "As a test of the program alone, VASP made r²SCAN+rVV10 single points on the same structures for 1099 steps of smaller fragments without spin. Its barriers differed from our DFT code's by a mean 0.004 eV (0.6% of their mean size), and by at most 0.03."], "outcome": "The top is a saddle that was converged on DFT's forces, with a negative curvature along its mode. DFT relaxations from its two sides gave the structures before and after it. Those could stop at 0.05 eV/Å, so either may be a shelf and no true minimum.", "top_above_the_reactants_eV": {"rev-vdW-DF2": 0.17, "r²SCAN+rVV10": 0.13, "optB88-vdW": 0.16, "RPBE": 0.13, "range": "0.04 eV, 27% of their mean size (0.04 eV without RPBE)"}, "reaction_energy_eV": {"rev-vdW-DF2": -0.95, "r²SCAN+rVV10": -1.0, "optB88-vdW": -0.92, "RPBE": -0.84, "range": "0.16 eV, 17% of their mean size (0.08 eV without RPBE)", "signs": "agree"}, "rates": {"about": "By transition-state theory, at kT/h over the highest in free energy of the top and the two sides, with no tunnelling, diffusion or count of equivalent paths. Where two fragments meet, a constant is per site, and is to be multiplied by both coverages. The adsorbate's atoms vibrate harmonically on a rigid slab, with imaginary modes and those under 50 cm⁻¹ raised to that, which understates the entropy of what is loosely bound.", "°C": [200, 300, 400], "forward": {"rev-vdW-DF2_zero_point_change_to_the_top_eV": -0.01, "rev-vdW-DF2_prefactor_over_the_top_at_300_°C_per_s": "6.9e+12", "log10_rate_constant_per_s": {"rev-vdW-DF2": [11.1, 11.4, 11.7], "r²SCAN+rVV10": [11.6, 11.8, 12.0], "optB88-vdW": [11.2, 11.5, 11.7], "RPBE": [11.5, 11.8, 12.0], "range": [0.5, 0.4, 0.3], "range_without_RPBE": [0.5, 0.4, 0.3]}}, "backward": {"rev-vdW-DF2_zero_point_change_to_the_top_eV": -0.02, "rev-vdW-DF2_prefactor_over_the_top_at_300_°C_per_s": "1.1e+13", "log10_rate_constant_per_s": {"rev-vdW-DF2": [1.3, 3.3, 4.8], "r²SCAN+rVV10": [1.2, 3.3, 4.7], "optB88-vdW": [1.7, 3.7, 5.1], "RPBE": [2.8, 4.6, 5.9], "range": [1.6, 1.3, 1.2], "range_without_RPBE": [0.5, 0.4, 0.4]}}}, "in_rev-vdW-DF2": {"apart": {"WO2Br*": "W to 4 W; O to 3 W; O to 1 W", "WOBr*": "W to 4 W; Br to 1 W; O to 1 W", "O*": "O to 3 W"}, "along_the_path": {"before": {"eV_against_the_top_on_the_structures_mesh": -0.17, "parting_W1–O3_Å": 2.19, "bonded": "W to 4 W; O to 3 W; O to 1 W"}, "top": {"eV_against_the_top_on_the_structures_mesh": 0.0, "parting_W1–O3_Å": 3.1, "bonded": "W to 4 W; O to 3 W; O to 1 W"}, "after": {"eV_against_the_top_on_the_structures_mesh": -0.79, "parting_W1–O3_Å": 3.7, "bonded": "W to 4 W; O to 3 W; O to 1 W"}}, "at_the_top": {"bonds_to_the_slab_Å": {"W1–W(s)": [2.58, 2.63, 2.8, 3.25], "O3–W(s)": [1.98, 2.07, 2.38], "O4–W(s)": [2.05]}, "own_bonds_Å": {"W1–Br2": 2.43, "W1–O4": 1.81}, "bader_charge_e": -1.66, "bader_charges_e": {"W1": 0.91, "Br2": -0.48, "O3": -1.1, "O4": -0.99}, "work_function_eV": {"clean": 5.02, "with_it": 5.16}, "d_band_centre_of_the_bonded_atoms_when_clean_eV": 0.0, "largest_move_of_a_slab_atom_Å": 0.17, "wavenumbers_cm-1": "163i 30 42 85 93 147 217 257 393 404 494 733", "structure_Å": "W1 0.00 0.00 2.10; Br2 1.54 -0.79 3.81; O3 0.95 -2.82 1.21; O4 -1.48 1.04 2.19; W(s) -0.73 -1.55 0.10; W(s) -1.70 1.08 0.15; W(s) 2.06 -1.49 0.08; W(s) 1.12 1.06 0.03; W(s) 0.15 -4.19 0.03"}}, "run_times": ["a search for a fragment's poses with the learned potential PET-MAD (68 atoms): 266 s on 16 vCPUs (AMD EPYC).", "a search for a step's saddles with the learned potential PET-MAD (68 atoms): 701 s on 16 vCPUs (Intel Xeon).", "rev-vdW-DF2 search for a saddle and its ends in our DFT code, with the learned potential PET-MAD choosing the steps, 2 runs (68 atoms): 928 to 2,396 s each on 16 vCPUs (AMD EPYC).", "rev-vdW-DF2 relaxation of a slab in our DFT code (64 atoms): 78 s on 16 vCPUs (Intel Xeon).", "rev-vdW-DF2 single point on a slab in our DFT code, with a search for lower electronic states, 3 runs (64 to 68 atoms): 122 to 404 s each on 16 vCPUs (AMD EPYC, Intel Xeon).", "r²SCAN+rVV10 single point on a slab in our DFT code, with a search for lower electronic states, 2 runs (64 to 68 atoms): 151 to 187 s each on 16 vCPUs (AMD EPYC).", "optB88-vdW single point on a slab in our DFT code, with a search for lower electronic states, 2 runs (64 to 68 atoms): 38 to 45 s each on 16 vCPUs (AMD EPYC).", "RPBE single point on a slab in our DFT code, with a search for lower electronic states, 2 runs (64 to 68 atoms): 29 to 63 s each on 16 vCPUs (AMD EPYC).", "searches for saddles and their ends with a learned potential, and not DFT (68 atoms): 12 s on one shared H100.", "rev-vdW-DF2 force constants of an adsorbate by finite differences in our DFT code (68 atoms): 1,106 s on 16 vCPUs (Intel Xeon)."]}